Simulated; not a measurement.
{"formula": "CaLa2Pd4Ga3", "space_group": "P-4m2", "property": "optical response and colour of a metal", "method": {"name": "r²SCAN", "program": "dft", "known_error": "In our tests on 21 metals, its reflectance near 633 nm missed the measured one by 4 percentage points in the median, but by 19 to 28 in copper, TiN and AuAl₂, and in an earlier test by 38 in VN."}, "notes": ["The spectrum is that of independent particles, without local fields or spin–orbit coupling. The free electrons' damping isn't calculated, but taken as 0.1 eV. The transitions between bands are smeared by 0.1 eV, and their lifetimes, which would smooth peaks and dips, are left out.", "A reflectance is a flat surface's at normal incidence, and the colour is that of its mirror reflection in daylight. They and ε are means over polarisations. The film is free-standing and has that mean ε, and the sunlight is AM1.5G. The sphere is far smaller than the wavelength, and a value for a range is a mean over photon energy. The dip is the lowest clear local minimum from 390 to 750 nm, and its place is only rough.", "r²SCAN misplaces the f levels of La, so the transitions from or to them are unreliable.", "The lowest plasmon is taken as the first energy at which ε₁ rises through zero with an ε₂ under 2, or under 5 if that zero is sharp. The strongest peak of energy loss can lie far higher. Over 8 eV ε₁ often grazes zero, so the plasmon can be many eV wide, and another zero could have counted. Its energy hasn't been tested against measurement."], "values": {"unscreened_plasma_energy_of_free_electrons_eV": 3.56, "least_unscreened_plasma_energy_over_polarisations_eV": 2.3, "polarisation_of_plasmon_and_onset": "across c", "lowest_plasmon_eV": 11.38, "interband_onset_eV": null, "reflectance_percent": {"450 nm": 39, "550 nm": 49, "633 nm": 50, "650 nm": 53}, "permittivity_at_633_nm": {"ε1": -2.9, "ε2": 11}, "dip_in_reflectance": {"wavelength_nm": 440, "reflectance_percent": 38}, "interband_ε2": {"0.5 eV": 94, "0.75 eV": 48, "1 eV": 35, "1.25 eV": 22, "1.5 eV": 16, "2 eV": 11, "3 eV": 10, "5 eV": 5.7}, "plasmonic_quality_−ε1/ε2_at_633_nm": 0.26, "colour_CIELAB": {"L*": 75, "a*": -3, "b*": 8, "C*": 9}, "sunlight_absorbed_by_an_opaque_piece_percent": 40, "daylight_through_a_10_nm_film_percent": 36, "width_of_hyperbolic_range_eV": 0.0, "absorption_of_a_small_sphere_in_water_um2_per_um3": {"400 to 700 nm": 23, "700 to 1350 nm": 6.7}, "mean_interband_ε2_from_800_to_2500_nm": 38}, "structure": {"cell": {"a": 4.318, "c": 11.282}, "sites": [["Ca", "1a", 0, 0, 0], ["La", "2g", 0, 0.5, 0.273], ["Pd", "1c", 0.5, 0.5, 0.5], ["Pd", "1d", 0, 0, 0.5], ["Pd", "2g", 0, 0.5, 0.8421], ["Ga", "1b", 0.5, 0.5, 0], ["Ga", "2g", 0, 0.5, 0.6173]], "relaxed_in": "r²SCAN", "starting_structure": "a calculated one from the Alexandria database"}, "ground_state": {"method": "r²SCAN", "program": "dft", "energy_above_hull_meV_per_atom": 65, "magnetic_order": "none"}, "notes_on_the_results": {"notes": ["The free electrons' plasma energy is 3.56 eV (4.0 across c and 2.3 along c). The plasmon is given for light polarised across c, where the crystal conducts best. That polarisation's ε₁ first rises through zero at 2.77 eV, but with an ε₂ of 8.7 that is too damped to count as a plasmon. The lowest zero that is sharp, or has little loss, is the plasmon at 11.38 eV. By axis, the lowest plasmons are: none under 8 eV (a zero at 2.77 eV is too damped) across c and 7.08 eV (a zero at 2.68 eV is too damped) along c.", "Up to 8 eV, the mean ε₂ of the transitions between bands has a local peak of 11 at 3.2 eV. For light polarised across c, the ε₂ of the transitions between bands is already over 1 at 0.3 eV, the lowest energy that is looked at, so no onset is given. A clear window, in which it stays under 1 just above the plasmon, is looked for only where the plasmon lies under 5 eV.", "At 633 nm, depending on the polarisation, it reflects 49% across c and 53% along c, a contrast of 4 points.", "Between 0.5 and 5 eV, a small sphere of it in water absorbs with its most prominent peak at 2.68 eV, where its cross-section for each volume is 30 μm² per μm³ and ε is −1.0 + 8.6i for the polarisation that absorbs most. By 5 eV that cross-section has risen further, to 84. The sphere's plasmon needs ε₁ near −3.5 and a small ε₂.", "From 3.03 eV to 3.34 eV, ε₁ is negative for one polarisation and positive for another, and that is the widest of several such stretches. But to count as hyperbolic it has to be larger in size than ε₂ in both, and no such range is 0.05 eV wide. Within that stretch it comes nearest at 3.26 eV, where ε is −1.1 + 9.4i across c and 1.8 + 15i along c."]}, "run_times": {"this_property": ["r²SCAN single point with independent-particle optics (10 atoms, 294 k-points, 147-point k-mesh for the optics, 186 bands, k·p interpolation between the k-points): 2.5 min on 4 vCPUs (Intel Xeon)."]}}